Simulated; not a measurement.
{"step": "CHCHO* → CHCO* + H*", "face": "Cu(111)", "about": "Part of a network of reactions for the thermal atomic layer deposition of Cu on itself. The slab was cut from the crystal at rev-vdW-DF2's lattice (a = 3.608 Å), and is 6.2 Å thick, with its lowest 50% of atoms held. In rev-vdW-DF2's tests of this slab with Cl, CO and an adatom, a finer k-mesh than the energies' moved an energy of adsorption by up to 0.02 eV (1.4%), a wider cell (where the site was the same) by 0.03 eV (2.2%), and more held layers by 0.04 eV (3.0%), where the percentages are of those energies' mean size.", "method": "Plane-wave PAW DFT in our DFT code. rev-vdW-DF2 made the structures and vibrations, from starts that learned potentials proposed, and r²SCAN+rVV10, optB88-vdW and RPBE are single points on those structures. optB88-vdW is close kin to rev-vdW-DF2, so their agreement shows little, and RPBE has no dispersion, so it binds large fragments too weakly. A star marks what is adsorbed. Each fragment is alone in its cell on a clean face, where a film that grows is crowded and rough. Energies are electronic, with no zero-point energy unless they say so. The slab is Cu64, with its lowest 32 atoms held, in a cell of 0.90 nm² by 22.5 Å, with a dipole correction. Its k-mesh is 2×2 shifted for structures and 4×4 shifted for energies, which are extrapolated from a Gaussian smearing of 0.2 eV. Each energy had a search for lower electronic states. rev-vdW-DF2's also tested for a magnet, and the other methods have spin only where it found one. Wavenumbers are with the slab held still, so by the reduced mass the stretch of a bond to one of its atoms is too low, by up to about half where that atom is much the lighter. Reactants and products are each at their lowest found, and apart, from runs that aren't among those timed here. Atoms count as bonded within 1.22 times the sum of their covalent radii plus 0.1 Å, and hollows of different stacking aren't told apart.", "search": "The learned potential PET-MAD began 18 scans and 40 guesses with the bonds half made, and refined the lowest, which it also tried at 24 other places. Another learned potential climbed from 32 copies of the lowest tops. DFT tried 2 of the lowest paths, and a lower one may exist. Moves between sites and conformers are taken to be faster than the step. One calculator jumped between all these structures, which is the likely cause of any warning on its trajectory's energy.", "known_errors": ["Against 15 barriers of small molecules on Ru, Rh, Ir and NiAl, derived from measurements (three are those of functionals that match molecular beams, one of them RPBE), the mean absolute error was 0.41 eV (46% of the mean size) in rev-vdW-DF2, 0.50 (55%) in r²SCAN+rVV10, 0.35 (39%) in optB88-vdW and 0.16 (18%) in RPBE. On average rev-vdW-DF2 put the 7 from the gas 0.56 eV (77%) too low, the 5 splittings on the surface 0.29 eV (31%) too low and the 3 recombinations 0.28 eV (22%) too high. In rev-vdW-DF2, 29 differences between them of over 0.2 eV (0.87 on average) were 58% off, and 86% had the right sign. So rev-vdW-DF2 missed our pass mark (0.2 eV and 25%, with differences under 50% off and 85% right in sign). RPBE met it. Trends between faces are barely tested. No measured case had a halogen, a precursor or a large ligand, or was on Mo or a silicide.", "A random 162 steps were searched again on PET-MAD alone, about three times as hard and from another seed. In rev-vdW-DF2 its top was over 0.1 eV lower (about 14% of a typical barrier) in 24, and that much higher in 11. Only 10 of the lower ones were converged saddles that lead to the products, and those were at most 0.5 eV lower.", "As a test of the program alone, VASP made r²SCAN+rVV10 single points on the same structures for 1099 steps of smaller fragments without spin. Its barriers differed from our DFT code's by a mean 0.004 eV (0.6% of their mean size), and by at most 0.03."], "outcome": "The top is a saddle that was converged on DFT's forces, with a negative curvature along its mode. DFT relaxations from its two sides gave the structures before and after it. Those could stop at 0.05 eV/Å, so either may be a shelf and no true minimum.", "top_above_the_reactants_eV": {"rev-vdW-DF2": 0.98, "r²SCAN+rVV10": 1.04, "optB88-vdW": 1.05, "RPBE": 0.86, "range": "0.19 eV, 19% of their mean size (0.07 eV without RPBE)"}, "reaction_energy_eV": {"rev-vdW-DF2": 0.23, "r²SCAN+rVV10": 0.22, "optB88-vdW": 0.25, "RPBE": 0.07, "range": "0.18 eV, 94% of their mean size (0.03 eV without RPBE)", "signs": "agree"}, "rates": {"about": "By transition-state theory, at kT/h over the highest in free energy of the top and the two sides, with no tunnelling, diffusion or count of equivalent paths. Where two fragments meet, a constant is per site, and is to be multiplied by both coverages. The adsorbate's atoms vibrate harmonically on a rigid slab, with imaginary modes and those under 50 cm⁻¹ raised to that, which understates the entropy of what is loosely bound.", "°C": [200, 300, 400], "forward": {"rev-vdW-DF2_zero_point_change_to_the_top_eV": -0.18, "rev-vdW-DF2_prefactor_over_the_top_at_300_°C_per_s": "2.9e+13", "log10_rate_constant_per_s": {"rev-vdW-DF2": [4.8, 6.4, 7.6], "r²SCAN+rVV10": [4.2, 5.9, 7.1], "optB88-vdW": [4.2, 5.9, 7.1], "RPBE": [6.1, 7.5, 8.5], "range": [1.9, 1.6, 1.4], "range_without_RPBE": [0.6, 0.5, 0.5]}}, "backward": {"rev-vdW-DF2_zero_point_change_to_the_top_eV": -0.05, "rev-vdW-DF2_prefactor_over_the_top_at_300_°C_per_s": "3.7e+12", "log10_rate_constant_per_s": {"rev-vdW-DF2": [5.0, 6.4, 7.3], "r²SCAN+rVV10": [4.3, 5.8, 6.8], "optB88-vdW": [4.6, 6.0, 7.0], "RPBE": [4.6, 6.0, 7.0], "range": [0.7, 0.6, 0.5], "range_without_RPBE": [0.7, 0.6, 0.5]}}}, "in_rev-vdW-DF2": {"apart": {"CHCHO*": "C to 3 Cu; O to 1 Cu", "CHCO*": "C to 2 Cu", "H*": "H to 3 Cu"}, "along_the_path": {"before": {"eV_against_the_top_on_the_structures_mesh": -0.28, "parting_C3–H4_Å": 1.15, "bonded": "C to 3 Cu"}, "top": {"eV_against_the_top_on_the_structures_mesh": 0.0, "parting_C3–H4_Å": 1.49, "bonded": "C to 3 Cu; C to 1 Cu; H to 2 Cu"}, "after": {"eV_against_the_top_on_the_structures_mesh": -0.62, "parting_C3–H4_Å": 2.64, "bonded": "C to 2 Cu; H to 3 Cu"}}, "at_the_top": {"bonds_to_the_slab_Å": {"C1–Cu(s)": [1.99, 2.07, 2.31], "C3–Cu(s)": [2.38], "H4–Cu(s)": [1.76, 1.81]}, "own_bonds_Å": {"C1–H2": 1.11, "C1–C3": 1.4, "C3–O5": 1.2}, "bader_charge_e": -0.66, "bader_charges_e": {"C1": -0.39, "H2": 0.07, "C3": 0.88, "H4": -0.17, "O5": -1.05}, "work_function_eV": {"clean": 5.02, "with_it": 5.38}, "d_band_centre_of_the_bonded_atoms_when_clean_eV": -2.44, "largest_move_of_a_slab_atom_Å": 0.12, "wavenumbers_cm-1": "697i 49 72 205 234 329 406 653 663 796 1072 1096 1217 1801 2921", "structure_Å": "C1 0.00 0.00 1.55; H2 0.83 0.11 2.28; C3 -1.22 0.06 2.23; H4 -2.32 0.03 1.22; O5 -1.72 0.07 3.32; Cu(s) 1.07 0.97 0.07; Cu(s) -0.10 -1.33 0.07; Cu(s) -1.45 1.04 0.07; Cu(s) -2.72 -1.26 0.01"}}, "run_times": ["a search for a fragment's poses with the learned potential PET-MAD (69 atoms): 407 s on 16 vCPUs (Intel Xeon).", "a search for a step's saddles with the learned potential PET-MAD (69 atoms): 485 s on 16 vCPUs (AMD EPYC).", "rev-vdW-DF2 search for a saddle and its ends in our DFT code, with the learned potential PET-MAD choosing the steps (69 atoms): 541 s on 16 vCPUs (AMD EPYC).", "rev-vdW-DF2 relaxation of a slab in our DFT code (64 atoms): 33 s on 16 vCPUs (AMD EPYC).", "rev-vdW-DF2 single point on a slab in our DFT code, with a search for lower electronic states, 3 runs (64 to 69 atoms): 61 to 522 s each on 16 vCPUs (AMD EPYC, Intel Xeon).", "r²SCAN+rVV10 single point on a slab in our DFT code, with a search for lower electronic states, 2 runs (64 to 69 atoms): 156 to 356 s each on 16 vCPUs (AMD EPYC, Intel Xeon).", "optB88-vdW single point on a slab in our DFT code, with a search for lower electronic states, 2 runs (64 to 69 atoms): 51 to 138 s each on 16 vCPUs (AMD EPYC).", "RPBE single point on a slab in our DFT code, with a search for lower electronic states, 2 runs (64 to 69 atoms): 42 to 152 s each on 16 vCPUs (AMD EPYC, Intel Xeon).", "searches for saddles and their ends with a learned potential, and not DFT (69 atoms): 20 s on one shared H100.", "rev-vdW-DF2 force constants of an adsorbate by finite differences in our DFT code (69 atoms): 557 s on 16 vCPUs (AMD EPYC)."]}